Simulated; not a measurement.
{"formula": "Ru5Si3", "space_group": "Pbam", "property": "dilute substitutional solute", "of": {"solute": "Y"}, "method": {"name": "r²SCAN supercell, relaxed in a fixed cell and corrected for its strain", "program": "dft", "known_error": "In pure non-magnetic metals, plain r²SCAN missed 22 measured heats of solution by 0.13 eV on average and up to 0.5, 32 changes of volume by 0.6 Å³ and up to 3.8, with transition metals' the worst, and 18 bindings with a vacancy by 0.07 eV and up to 0.2, and all three heats at saturation were 0.3 to 0.7 eV too high; no compound was checked."}, "notes": ["One atom of Y took the place of one of Si or Ru in a supercell of 64 atoms that repeats every 9.6 Å, and the atoms were relaxed in the fixed cell. Each of five unlike sites was calculated.", "An element's sites are numbered in the order in which the structure lists them."], "caution": "The crystal's structure or ground state is in some doubt; see the notes after the results.", "values": {"replaces": "Si", "site": ["Si", "4h", 0.1302, 0.8636, 0.5], "heat_of_solution_from_its_element_eV": 0.45, "chemical_potential_of_the_replaced_atom_for_that_heat_from_its_element_eV": -1.32, "heat_of_solution_at_saturation_eV": 2.66, "change_of_volume_Å3_per_solute_atom": 12.8}, "structure": {"cell": {"a": 5.234, "b": 9.784, "c": 4.018}, "sites": [["Ru", "2a", 0, 0, 0], ["Ru", "4g", 0.1579, 0.2731, 0], ["Ru", "4h", 0.1654, 0.6094, 0.5], ["Si", "2c", 0, 0.5, 0], ["Si", "4h", 0.1302, 0.8636, 0.5]], "relaxed_in": "r²SCAN", "starting_structure": "a calculated one from the Materials Project"}, "ground_state": {"method": "r²SCAN", "program": "dft", "energy_above_hull_meV_per_atom": 38, "magnetic_order": "none"}, "notes_on_the_results": {"notes": ["Its heat of solution on Si2 is 0.45 eV, counted from hcp Y (space group P6_3/mmc, ferromagnetic in r²SCAN, unlike the real metal; the moments lower that metal by about 40 meV per Y atom). By these energies the host lies above a mixture of other phases, and so can't grow in equilibrium. The conditions that those would set stand in for its growth, with a chemical potential, counted from the element at 0 K, of −1.32 eV for Si. The heat would be 0.58 eV on Ru2, 0.61 eV on Ru3, 0.98 eV on Ru1 and 1.93 eV on Si1. At saturation the heat on Si2 is 2.66 eV, with chemical potentials, counted from the elements at 0 K, of −2.21 eV for Y and −1.32 eV for Si, in equilibrium with elemental Ru, solid RuSi from the Materials Project and solid YRu₂Si₂ from the Materials Project. The higher the heat at saturation, the less dissolves. The host lies 38 meV per atom above its competing phases of other formulas, and is taken as level with them for the chemical potentials, which is a convention: setting them by the host and some of those phases could move a heat by many times that much.", "With the Y on Si2, relaxing moves the nearest atoms: 10 Ru by 0.06 to 0.28 Å outwards. The Y ends 0.03 Å off the site, and as nearest neighbours has 10 Ru at 2.66 to 2.90 Å and 3 Si at 2.96 to 3.01 Å. By the cell's stress and the host's bulk modulus, each atom of Y would swell the crystal by 12.8 Å³, or 99% of a mean atom's volume. For the fixed cell's strain, 0.11 eV has been taken off its energy there. For a large misfit, larger cells changed the heats by up to 0.2 eV in our three tests, and may change them by more. This state has no moments, and no run started with one on the solute.", "On Ru2 the Y would change the volume by +11.2 Å³, and has 8 Ru at 2.65 to 3.05 Å and 6 Si at 2.70 to 3.03 Å. On Ru3 it would change the volume by +13.9 Å³, and has 6 Si at 2.72 to 2.97 Å and 7 Ru at 2.80 to 2.95 Å. On Ru1 it would change the volume by +14.3 Å³, and has 6 Si at 2.74 to 2.86 Å and 8 Ru at 2.83 to 2.87 Å. On Si1 it would change the volume by +11.7 Å³, and has 8 Ru at 2.55 to 2.75 Å.", "No site between the atoms was calculated. Each cell was relaxed again after the Y had been pushed 0.3 Å off its place, so that no symmetry could hold it. That gained no more than 0.02 eV. A lower form may still have been missed. Zero-point motion and the entropy of vibrations are left out.", "The remaining notes are on the crystal's structure and ground state.", "Learned potentials relaxed some other structures of this formula and put them higher, and DFT didn't calculate them, so one may still be lower."]}, "run_times": {"this_property": ["Choice of a supercell: 2 s on 16 vCPUs (AMD EPYC).", "r²SCAN single point (16 atoms, 720 k-points): 15 s on 16 vCPUs (AMD EPYC).", "r²SCAN single point, 12 runs: from 11 s (16 atoms, 720 k-points) to 3.1 min (64 atoms, 180 k-points) on 16 vCPUs (AMD EPYC), summing to 17 min.", "r²SCAN relaxation in a fixed cell, 15 runs (64 atoms, 3×3×3 k-mesh): from 26 s (5 steps) to 99 s (7 steps) on 16 vCPUs (AMD EPYC), summing to 16 min.", "Together these used 8.7 vCPU-hours.", "Its runs, timed or not, include those on the perfect crystal, but not any shared ones behind its elements' energies and its competing phases."]}}